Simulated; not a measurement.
{"subject": "rutile GeO₂ with F on 3.12% of the O sites (2.2×10²¹ cm⁻³)", "series": ["Dopants on 3.12% of the O sites of rutile GeO₂ (2.2×10²¹ cm⁻³)", "F on O in rutile GeO₂"], "host": {"name": "rutile GeO₂", "space_group": "P4_2/mnm", "conventional_vectors_ang": {"a": [4.412, 0.0, 0.0], "b": [0.0, 4.412, 0.0], "c": [0.0, 0.0, 2.87]}, "about": "Its lattice was relaxed beforehand in our DFT code, with r²SCAN.", "conduction_edge_at": "Γ", "valence_edge_at": "Γ"}, "cell": {"about": "One neutral dopant in a periodic cell with the undoped lattice, so the dopants form an ordered array, all of them substitutional, with no pairs, clusters or compensating defects. It doesn't show whether so much can be dissolved, or how much of it would be active in a real sample. In particular, one neutral dopant can't form a negative DX centre by taking another's electron.", "formula": "Ge16O31F", "nearest_dopants_apart_ang": 8.5, "vectors_ang": [[4.412, 4.412, 5.74], [-4.412, 4.412, -5.74], [-4.412, 4.412, 5.74]]}, "structure": {"method": "r²SCAN in VASP 6.6.1 (our patched build), on a k-mesh of 3×3×3, through Γ, with our own optimiser. PBEsol first relaxed 6 starts with no symmetry in a cell of 72 atoms: the dopant on its site, with its neighbours moved out or in, with a bond broken in either of two ways, and shaken. r²SCAN then relaxed the lowest few there, each with the symmetry that it nearly had, and the best once more with no symmetry and a bond stretched. The lowest, and up to three others that might be lower at this concentration, were then relaxed in this cell. A form with less symmetry is taken only if it's lower by about 0.03 eV. In r²SCAN, a dopant whose valence differs from the replaced atom's began with a moment, and unless one is given lost it, or was lower without it. A hybrid's own relaxation, which wasn't run, might trap a carrier that this leaves free.", "site": "O site, beside 3 Ge", "point_group": "mm2", "keeps_the_site's_symmetry": true, "dopant's_move_ang": 0.01, "bonds_ang": ["Ge 2.022", "Ge 2.022", "Ge 2.049"], "the_replaced_atom's_bonds_ang": ["Ge 1.878", "Ge 1.878", "Ge 1.908"], "atoms_near_the_dopant_ang": ["F 0.000 0.000 0.000", "Ge 0.953 0.953 1.507", "Ge 0.953 0.953 -1.507", "Ge -1.449 -1.449 0.000", "O 1.718 1.718 0.000", "O -2.177 -0.467 1.409", "O -2.177 -0.467 -1.409", "O -0.467 -2.177 1.409", "O -0.467 -2.177 -1.409", "O -0.469 2.189 1.427", "O 2.189 -0.469 1.427", "O -0.469 2.189 -1.427", "O 2.189 -0.469 -1.427", "O 0.023 0.023 -2.851", "O 0.023 0.023 2.851", "O -2.693 1.734 0.000", "O 1.734 -2.693 0.000", "Ge 3.069 -1.340 0.000", "Ge -1.340 3.069 0.000", "Ge -1.312 -1.312 -2.853", "Ge -1.312 -1.312 2.853", "O 1.753 1.754 -2.929", "O 1.753 1.754 2.929", "O -2.728 -2.728 0.000", "Ge -3.550 0.871 1.433", "Ge -3.550 0.871 -1.433", "Ge 0.871 -3.550 1.433", "Ge 0.871 -3.550 -1.433"]}, "lattice_strain": {"method": "r²SCAN in VASP 6.6.1 (our patched build): the doped cell's stress, less the undoped cell's and corrected for the plane waves' cutoff and the forces left on its atoms, over the host's stiffness. This is the strain that would free the cell, to first order, averaged over the dopant's orientations. It includes the free carriers' own effect. The bands below are at the undoped lattice, and the gap's further change is the undoped host's under this strain, in r²SCAN.", "known_error": "Against measured lattices, for 17 dopants in Si, Ge, diamond, GaAs, GaSb and two oxides, the median error in the strain over the dopants' density was 0.25 Å³, or 9%, with every sign right, which passed our check. In those oxides, Nb's in SrTiO₃ was 1% too large, and Sn's in In₂O₃ 37% too small. It has no layered host.", "mean_linear_strain_percent": 0.643, "by_axis_percent": {"across c": 0.588, "along c": 0.752}, "linear_strain_over_the_dopants'_density_ang3": 2.87, "gap's_further_change_eV": -0.272}, "bands": {"method": "Each method is a self-consistent run in VASP 6.6.1 (our patched build) on the structure above, with a Gaussian smearing of 0.08 eV and no spin–orbit coupling. Our own script unfolds its orbitals by projecting them on the host's Bloch states. A doped cell's band edge is where most of the weight of the host's edge state has gone, so the dopant's own states may lie in the gap beyond it. Where the dopant splits degenerate states, an edge or valley is the mean of those that fold onto one k-point of the cell. Changes are from the same cell with no dopant, and an edge's own shift is against the mean potential at the cores of the host's atoms beyond the dopant's neighbours. A share on an atom is that of the weight within all the atoms' spheres. Carriers count as free where over half of their orbital (or 35%, if that gives a whole number of them) lies on the host's few states nearest the edge, or nearly all on its nearest dozen, and the edge itself holds some. Two filled orbitals that share one such state evenly count as one. The plane waves reach 430 eV, with the PAW files F, Ge_d_GW and O_GW. The undoped host's Fermi surface for that many carriers comes from fine k-meshes of its primitive cell, in the same method, at 0 K, and gives the rigid bands' values. The unfolded band's shift and slope at one pair of k-points then give the values with the dopant, and those with the same carriers in a uniform background in its place. Those points lie away from the array's Bragg planes, on HSE06's surface for the nearest of 0.5, 1, 2 or 3 carriers in the cell. An ordered array also slows an orbital just by mixing in the host's states that it folds nearby, as a random alloy wouldn't. So the slope is divided by that which the same mixture of up to 14 of the nearest would have in the rigid bands. The Fermi level and the edges keep the array's repulsion between those states, except among nearly level ones, whose mean is taken. The optical mass is ne²/ε₀ωp², with ωp unscreened, so a measured plasma edge lies lower by about √ε∞. It has no enhancement by phonons. None of these functionals has the carriers' dynamical screening, which narrows a real doped crystal's gap, and only the hybrid has part of their exchange. The absorption edge is the lowest vertical transition that the carriers don't block, whether or not it's allowed, with no excitons or band tails. The band that holds no carriers is taken to shift as its edge does. The array folds host states near the conduction edge onto each other, and the dopant's self-consistent potential mixes them. The scattering potential is the root-mean-square matrix element between those that first become nearly level, about 1.89 eV from the edge and 0.90 Å⁻¹ apart, times the cell's volume. Where a second band is nearly level at the same wavevector, the mean includes the element with it too, which may be zero by symmetry. In the Born approximation the rate of scattering between them goes as its square. It isn't a mobility, and says nothing of scattering between other states. It's left out where the dopant mixes them strongly with further levels.", "known_error": "The masses missed our check against measured plasma energies: for 10 pairs of host and dopant, HSE06's median error was 32%, and the meta-GGAs' 19 to 34%. In HSE06, Mo in In₂O₃ got no mass, and counts as a miss. P in Ge was within 1%, Sn in In₂O₃ about 10% too light, C in GaAs 45% too heavy, and Nb in SrTiO₃ 65% too light. Two labs' masses for Al in ZnO themselves differ by a factor of 1.8. The rise of the absorption edge, or of the Fermi level over the valence edge, missed our check: for 10 donors in oxides and GaN, HSE06's was always above the measured one, by a median of 0.24 eV, or 82%, and the meta-GGAs' by 0.23 to 0.29 eV. It had the right order in 39 of the 41 pairs of one lab's samples that differ by over 0.05 eV. The gap's narrowing by carriers missed our check: for Si in β-Ga₂O₃ and Zn in GaAs, HSE06 gave only about 12% of that inferred from measurements, and the meta-GGAs about 5%. In our tests on F in ZnO and Al in Si, a cutoff of 620 eV with finer grids moved the meta-GGAs' change of gap, Fermi level and mass by at most 1%. For Al in 54 atoms of Si, a finer k-mesh moved HSE06's by 3%, 1% and under 1%. The array's shape matters. For 147 dopants in two shapes of cell, scaled to one concentration, r²SCAN's change of gap differed by a median of 0.012 eV (28% of it), and for one in ten by over 0.04 eV, or more than its own size. Between two shapes of cell, for 120 donors and acceptors in r²SCAN, the dopant's effect on the Fermi level differed by a median of 0.006 eV (2% of its depth), and for one in ten by over 0.04 eV (9%). Its effect on the mass differed by under 4% of the mass for nine in ten.", "HSE06, a screened hybrid": {"k_mesh": "2×2×2, shifted off Γ", "spin": "It was run without spin.", "outcome": "Each dopant gives 1 free electron to the host's conduction band, or 2.2×10²¹ cm⁻³.", "undoped_gap_eV": 3.719, "gap_change_eV": -0.269, "conduction_edge": {"shift_eV": -0.365, "weight_kept_percent": 98, "on_the_dopant_percent": 0.8}, "valence_edge": {"shift_eV": -0.096, "weight_kept_percent": 97, "on_the_dopant_percent": 0.4}, "free_electrons": {"with_the_dopant": {"fermi_level_above_the_conduction_edge_eV": 1.622, "fermi_level_above_the_valence_edge_eV": 5.072, "absorption_edge's_rise_eV": 1.652, "optical_mass_in_electron_masses": 0.514, "unscreened_plasma_energy_eV": 2.45}, "undoped_in_a_uniform_background": {"gap_change_eV": -0.178, "fermi_level_above_the_conduction_edge_eV": 1.657, "absorption_edge's_rise_eV": 1.779, "optical_mass_in_electron_masses": 0.51, "unscreened_plasma_energy_eV": 2.46}, "undoped_with_rigid_bands": {"fermi_level_above_the_conduction_edge_eV": 1.595, "absorption_edge's_rise_eV": 1.895, "optical_mass_in_electron_masses": 0.53, "optical_mass_by_axis": {"across c": 0.571, "along c": 0.464}, "unscreened_plasma_energy_eV": 2.41, "states_at_the_fermi_level_per_eV_cm3": 2.9e+21}}, "band_at_the_fermi_surface": {"slope_over_the_undoped_band's": 1.03, "with_only_the_seven_nearest_put_down_to_the_array": 1.02, "with_the_array's_own_slowing": 1.01, "weight_kept_percent": 97, "on_the_dopant_percent": 1.3, "mostly_in_its_shell": "p", "on_the_replaced_atom_when_undoped_percent": 1.4}, "scattering_potential_for_electrons_eV_ang3": 37.0}, "r²SCAN, a meta-GGA": {"k_mesh": "6×6×6, shifted off Γ", "spin": "It was run without spin.", "outcome": "Each dopant gives 1 free electron to the host's conduction band, or 2.2×10²¹ cm⁻³.", "undoped_gap_eV": 2.453, "gap_change_eV": -0.087, "conduction_edge": {"shift_eV": -0.179, "weight_kept_percent": 98, "on_the_dopant_percent": 0.8}, "valence_edge": {"shift_eV": -0.091, "weight_kept_percent": 97, "on_the_dopant_percent": 0.4}, "free_electrons": {"with_the_dopant": {"fermi_level_above_the_conduction_edge_eV": 1.54, "fermi_level_above_the_valence_edge_eV": 3.906, "absorption_edge's_rise_eV": 1.751, "optical_mass_in_electron_masses": 0.56, "unscreened_plasma_energy_eV": 2.35}, "undoped_in_a_uniform_background": {"gap_change_eV": 0.002, "fermi_level_above_the_conduction_edge_eV": 1.572, "absorption_edge's_rise_eV": 1.872, "optical_mass_in_electron_masses": 0.556, "unscreened_plasma_energy_eV": 2.36}, "undoped_with_rigid_bands": {"fermi_level_above_the_conduction_edge_eV": 1.567, "absorption_edge's_rise_eV": 1.865, "optical_mass_in_electron_masses": 0.557, "optical_mass_by_axis": {"across c": 0.597, "along c": 0.491}, "unscreened_plasma_energy_eV": 2.35, "states_at_the_fermi_level_per_eV_cm3": 3e+21}, "rigid_bands'_change_with_spin_orbit_coupling": {"fermi_level's_depth_eV": 0.0, "optical_mass_percent": 0}}, "band_at_the_fermi_surface": {"slope_over_the_undoped_band's": 0.99, "with_only_the_seven_nearest_put_down_to_the_array": 0.98, "with_the_array's_own_slowing": 0.97, "weight_kept_percent": 97, "on_the_dopant_percent": 1.3, "mostly_in_its_shell": "p", "on_the_replaced_atom_when_undoped_percent": 1.5}, "scattering_potential_for_electrons_eV_ang3": 31.0}, "TASK, a meta-GGA made for band gaps": {"k_mesh": "6×6×6, shifted off Γ", "spin": "It was run without spin.", "outcome": "Each dopant gives 1 free electron to the host's conduction band, or 2.2×10²¹ cm⁻³.", "undoped_gap_eV": 3.378, "gap_change_eV": -0.1, "conduction_edge": {"shift_eV": -0.196, "weight_kept_percent": 98, "on_the_dopant_percent": 0.8}, "valence_edge": {"shift_eV": -0.096, "weight_kept_percent": 97, "on_the_dopant_percent": 0.4}, "free_electrons": {"with_the_dopant": {"fermi_level_above_the_conduction_edge_eV": 1.465, "fermi_level_above_the_valence_edge_eV": 4.743, "absorption_edge's_rise_eV": 1.673, "optical_mass_in_electron_masses": 0.564, "unscreened_plasma_energy_eV": 2.34}, "undoped_in_a_uniform_background": {"gap_change_eV": -0.02, "fermi_level_above_the_conduction_edge_eV": 1.501, "absorption_edge's_rise_eV": 1.788, "optical_mass_in_electron_masses": 0.559, "unscreened_plasma_energy_eV": 2.35}, "undoped_with_rigid_bands": {"fermi_level_above_the_conduction_edge_eV": 1.492, "absorption_edge's_rise_eV": 1.8, "optical_mass_in_electron_masses": 0.561, "optical_mass_by_axis": {"across c": 0.595, "along c": 0.504}, "unscreened_plasma_energy_eV": 2.34, "states_at_the_fermi_level_per_eV_cm3": 3e+21}}, "band_at_the_fermi_surface": {"slope_over_the_undoped_band's": 1.0, "with_only_the_seven_nearest_put_down_to_the_array": 0.98, "with_the_array's_own_slowing": 0.97, "weight_kept_percent": 97, "on_the_dopant_percent": 1.3, "mostly_in_its_shell": "p", "on_the_replaced_atom_when_undoped_percent": 1.4}, "scattering_potential_for_electrons_eV_ang3": 32.0}, "LAK, a meta-GGA made for gaps and bonding": {"k_mesh": "6×6×6, shifted off Γ", "spin": "It was run without spin.", "outcome": "Each dopant gives 1 free electron to the host's conduction band, or 2.2×10²¹ cm⁻³.", "undoped_gap_eV": 2.866, "gap_change_eV": -0.094, "conduction_edge": {"shift_eV": -0.184, "weight_kept_percent": 98, "on_the_dopant_percent": 0.8}, "valence_edge": {"shift_eV": -0.09, "weight_kept_percent": 97, "on_the_dopant_percent": 0.4}, "free_electrons": {"with_the_dopant": {"fermi_level_above_the_conduction_edge_eV": 1.517, "fermi_level_above_the_valence_edge_eV": 4.289, "absorption_edge's_rise_eV": 1.723, "optical_mass_in_electron_masses": 0.555, "unscreened_plasma_energy_eV": 2.36}, "undoped_in_a_uniform_background": {"gap_change_eV": 0.006, "fermi_level_above_the_conduction_edge_eV": 1.55, "absorption_edge's_rise_eV": 1.856, "optical_mass_in_electron_masses": 0.551, "unscreened_plasma_energy_eV": 2.37}, "undoped_with_rigid_bands": {"fermi_level_above_the_conduction_edge_eV": 1.546, "absorption_edge's_rise_eV": 1.846, "optical_mass_in_electron_masses": 0.552, "optical_mass_by_axis": {"across c": 0.591, "along c": 0.488}, "unscreened_plasma_energy_eV": 2.36, "states_at_the_fermi_level_per_eV_cm3": 3e+21}}, "band_at_the_fermi_surface": {"slope_over_the_undoped_band's": 0.99, "with_only_the_seven_nearest_put_down_to_the_array": 0.98, "with_the_array's_own_slowing": 0.97, "weight_kept_percent": 96, "on_the_dopant_percent": 1.3, "mostly_in_its_shell": "p", "on_the_replaced_atom_when_undoped_percent": 1.4}, "scattering_potential_for_electrons_eV_ang3": 35.0}, "agreement": "The methods agree on the number of free carriers. At the undoped lattice the gap narrows in HSE06, r²SCAN, TASK and LAK. Against the rigid bands', the optical mass changes by no more than 8% in HSE06, r²SCAN, TASK and LAK."}, "run_times": ["PBEsol relaxation of a doped cell in VASP, 6 runs (72 atoms): 393 to 658 s each on 8 vCPUs (AMD EPYC, Intel Xeon).", "r²SCAN relaxation of a doped cell in VASP, 2 runs (72 atoms): 1,212 to 2,268 s each on 32 vCPUs (Intel Xeon).", "r²SCAN relaxation of a doped cell in VASP (48 atoms): 1,045 s on 16 vCPUs (AMD EPYC).", "r²SCAN bands of the doped cell in VASP (48 atoms): 845 s on 32 vCPUs (AMD EPYC).", "r²SCAN stress of the doped cell in VASP (48 atoms): 1,449 s on 32 vCPUs (Intel Xeon).", "r²SCAN stress of the undoped cell in VASP (48 atoms): 935 s on 32 vCPUs (AMD EPYC).", "r²SCAN bands of the undoped cell in VASP (48 atoms): 653 s on 32 vCPUs (AMD EPYC).", "r²SCAN bands of the undoped cell with carriers in a uniform background in VASP (48 atoms): 433 s on 32 vCPUs (Intel Xeon).", "TASK bands of the doped cell in VASP (48 atoms): 1,479 s on 32 vCPUs (Intel Xeon).", "TASK bands of the undoped cell in VASP (48 atoms): 643 s on 32 vCPUs (AMD EPYC).", "TASK bands of the undoped cell with carriers in a uniform background in VASP (48 atoms): 679 s on 32 vCPUs (AMD EPYC).", "LAK bands of the doped cell in VASP (48 atoms): 645 s on 32 vCPUs (AMD EPYC).", "LAK bands of the undoped cell in VASP (48 atoms): 522 s on 32 vCPUs (AMD EPYC).", "LAK bands of the undoped cell with carriers in a uniform background in VASP (48 atoms): 437 s on 32 vCPUs (Intel Xeon).", "HSE06 bands of the doped cell in VASP (48 atoms): 1,774 s on 32 vCPUs (AMD EPYC).", "HSE06 bands of the undoped cell in VASP (48 atoms): 1,216 s on 32 vCPUs (AMD EPYC).", "HSE06 bands of the undoped cell with carriers in a uniform background in VASP (48 atoms): 1,345 s on 32 vCPUs (Intel Xeon)."]}